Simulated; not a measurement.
{"formula": "CsPdUS3", "space_group": "Cmcm", "property": "refractive index and optical absorption", "method": {"name": "r²SCAN+rVV10 by independent particles, moved to HSE06's gap, without excitons, local fields, phonons or spin–orbit coupling", "program": "dft", "known_error": "We have no test on magnets, and in our tests on 54 other crystals with direct gaps over 1.2 eV, it missed the refractive index measured below the gap by 3% on average."}, "notes": ["Spin–orbit coupling, which is left out, splits a partly filled f shell, and may change the gap and this spectrum markedly.", "The onsets share the error of HSE06's gap. We have no test on such magnets, and in our tests on four magnetic dioxides of actinides HSE06 missed the measured gap by 0.3 eV on average.", "The remaining notes are on the crystal's structure and ground state.", "A partly filled 5f shell has several states in r²SCAN, and a calculation can end in one that is up to 0.1 eV per atom above the lowest, with another gap and another ranking of the magnetic orders.", "The ground state's moments on uranium are the spins alone, without the orbital moments that spin–orbit coupling brings. The real moments on uranium, and their order, may be quite different, or they may vanish.", "r²SCAN puts the filled 5f levels of uranium too high and the empty ones too low, so the real gap may be much wider than r²SCAN's.", "The ground state's two gaps alone don't show whether spin–orbit coupling has inverted the bands.", "With spin–orbit coupling a gap in r²SCAN+rVV10 is usually too narrow, unless the bands are inverted, so it needn't be nearer the real one than the gap without.", "r²SCAN+rVV10 can choose the wrong magnetic order, or give one to a crystal that really has none."], "caution": "Some of these results are doubtful; see the notes after them.", "values": {"refractive_index_at_long_wavelengths": 2.96, "electronic_permittivity": 8.76, "refractive_index_at_589_nm": 2.61, "refractive_index_at_589_nm_by_polarisation": {"along a": 2.36, "along b": 2.49, "along c": 3.06}, "birefringence_at_long_wavelengths": 0.959, "birefringence_at_589_nm": 0.701, "abbe_number": null, "onset_of_direct_absorption_at_1_per_μm_eV": 1.24, "onset_above_band_gap_eV": 0.19, "onset_of_direct_absorption_at_10_per_μm_eV": 1.32, "direct_absorption_at_589_nm_per_μm": 23, "efficiency_of_an_ideal_solar_cell_0.5_μm_thick_by_direct_absorption_percent": 26.3}, "structure": {"cell": {"a": 4.009, "b": 15.009, "c": 10.23}, "sites": [["Cs", "4c", 0, 0.2586, 0.25], ["Pd", "4c", 0, 0.5407, 0.25], ["U", "4a", 0, 0, 0], ["S", "4c", 0, 0.9489, 0.25], ["S", "8f", 0, 0.384, 0.5426]], "relaxed_in": "r²SCAN+rVV10", "starting_structure": "a calculated one from the Open Quantum Materials Database"}, "ground_state": {"method": "r²SCAN+rVV10", "program": "dft", "energy_above_hull_meV_per_atom": 0, "magnetic_order": "antiferromagnetic"}, "notes_on_the_results": {"notes": ["Every transition is moved up by 0.70 eV, which makes the least direct gap 1.24 eV, as in HSE06. The band gap in HSE06 is 1.06 eV, and without phonons nothing is absorbed between the two.", "The transition across r²SCAN+rVV10's least direct gap is weak: its Kane energy 2|p|²/m is 0.03 eV, as a mean over polarisations (0.00 along a, 0.00 along b and 0.08 along c). That is summed over the 3 transitions within about 0.03 eV of the lowest. No transition at that point up to 3.0 eV higher has a mean Kane energy of 1 eV. But absorption is strong just above that gap, so the transition across the least direct gap doesn't describe the edge.", "Some polarisation reaches 1 per μm at 1.24 eV, and at 1.49 eV all of them do, a spread of 0.25 eV. By axis, it is first reached at 1.24 eV along a, 1.49 eV along b and 1.24 eV along c.", "Up to 8 eV, the mean ε₂, smoothed by 0.1 eV, has 5 peaks, of which the lowest in energy and the most prominent are 6.2 at 1.5 eV, 6.9 at 1.9 eV, 5.3 at 3.0 eV and 5.9 at 5.2 eV.", "Light of 589 nm lies above the direct gap, so the index there is the real part of a complex one, which we haven't tested and which can change fast with the wavelength. The mean index doesn't rise from 656 nm to 486, where it is 3.32 and 2.42, so it has no Abbe number.", "Sunlight (AM1.5G) offers 45.4 mA/cm² above the band gap of 1.06 eV, of which a film 500 nm thick on a mirror, with no reflection at its front, absorbs 37.7 by direct transitions. With only the radiative loss of a perfect absorber with that gap, a film's efficiency would be 26.3%. That is as uncertain as the absorption near the edge.", "The shift exceeds the gap that it corrects, so the strength of the absorption near the edge is uncertain. Where that absorption is strong, the index is uncertain too, even at long wavelengths. In a magnet one shift for all transitions is crude, and those within an ion's own shell, which colour many such crystals, are missing. With uranium, spin–orbit coupling could lower the edge by anything from almost nothing to about 1.2 eV, and no value from this spectrum is corrected for that. If p, d or f levels of uranium form a band edge, spin–orbit coupling mixes them, which can brighten a weak or forbidden transition, though not one that parity forbids, and can shrink the spread between polarisations. r²SCAN+rVV10 misplaces the f levels of uranium, so the transitions from or to them are unreliable."]}, "run_times": {"this_property": ["HSE06 single point with band energies, 2 runs (24 atoms, 12 k-points, bands at 9 k-points, spin-polarised): 12 to 36 min each on 32 vCPUs (Intel Xeon).", "PBEsol+U single point, 2 runs (24 atoms, 4 k-points, spin-polarised): 67 s to 3.8 min each on 4 vCPUs (Intel Xeon).", "PBEsol+U search for the lowest filling of the orbitals (24 atoms, 4 k-points, spin-polarised, light settings): 20 min on 4 vCPUs (Intel Xeon).", "r²SCAN+rVV10 single point with independent-particle optics, 2 runs (24 atoms, 60 k-points, spin-polarised): 13 min (1 k-point for the optics, 104 empty bands) and 2.0 h (179 empty bands, k·p interpolation between the k-points) on 16 vCPUs (Intel Xeon).", "Together these used 62 vCPU-hours."]}}